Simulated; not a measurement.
{"formula": "Y3IrC4", "space_group": "C2/m", "property": "orbital make-up of the electronic states", "method": {"name": "r²SCAN, with Löwdin's projections of the states", "program": "our DFT code", "known_error": "In our tests on 61 crystals, our DFT code and VASP agreed within 0.05 eV on a centre and 1 point on a share nine times in ten, but another choice of orbitals often changes a share by 10 to 60% of itself, and typically moves a centre by 0.1 eV, or by 0.3 for an early metal's d and 0.7 for a metal's p."}, "notes": ["Our DFT code projects the states on free atoms' orbitals, made orthogonal by Löwdin's method, and our own script averages over energy, so counts and shares are approximate.", "A shell's centre is the mean energy of the middle 80% of its filled states, over all its element's atoms, and its marks are the means around their 10% and 90% points. Its count includes its share of the bonds, so a formally empty shell has one too.", "Energies are from the Fermi level, and states are counted down to −12 eV, or −17 for Y 4d and C 2p. A shell may have gaps between its marks, so its centre is a mean and needn't be a level. Weight in a distant band can pull a mark far out, and the centre too.", "Densities of states are of both spins, and are converged to about 5%, except beside narrow peaks and in dips. Those at the Fermi level are averaged over about 0.1 eV, so beside a steep edge they take in its tail.", "The rest of the states lies in shells that aren't named, such as most elements' outer s, or in no orbital, as between the atoms. Most metals' empty p shells aren't projected on, so their neighbours' counts and shares take in part of that weight.", "The d shell of Y is wide enough to take in part of the neighbours' states, so its weight in the filled states and at the Fermi level can be too high.", "These states are calculated without spin–orbit coupling, which would split Ir 5d."], "caution": "The crystal's structure or ground state is in some doubt; see the notes after the results.", "structure": {"cell": {"a": 16.352, "b": 3.619, "c": 4.246, "beta": 100.47}, "sites": [["Y", "2a", 0, 0, 0], ["Y", "4i", 0.1772, 0, 0.7034], ["Ir", "2d", 0, 0.5, 0.5], ["C", "4i", 0.3251, 0, 0.7818], ["C", "4i", 0.3978, 0, 0.6777]], "relaxed_in": "r²SCAN", "starting_structure": "a calculated one from the Alexandria database"}, "values": {"filled_shells": {"Y 4d": {"electrons_per_atom": 1.9, "centre_eV": -3.38, "lower_mark_eV": -8.7, "upper_mark_eV": -0.4}, "Ir 5d": {"electrons_per_atom": 7.8, "centre_eV": -3.75, "lower_mark_eV": -6.9, "upper_mark_eV": -2.2}, "C 2p": {"electrons_per_atom": 3.2, "centre_eV": -5.32, "lower_mark_eV": -10.5, "upper_mark_eV": -2.0}}, "states_at_the_fermi_level_per_eV_per_atom": 0.24, "mean_states_per_eV_per_atom_in_ranges_from_the_fermi_level": {"−1.5 to 0 eV": 0.31, "−0.3 to 0 eV": 0.27, "0 to 0.3 eV": 0.25, "0 to 1.5 eV": 0.38}, "shares_at_the_fermi_level_percent": {"Y 4d": 59, "C 2p": 23, "Ir 5d": 7, "the rest": 11}, "states_at_the_fermi_level_per_eV_per_atom_of_its_element": {"Y 4d": 0.38, "Ir 5d": 0.13, "C 2p": 0.11}}, "ground_state": {"method": "r²SCAN", "program": "our DFT code", "energy_above_hull_meV_per_atom": 104, "magnetic_order": "none"}, "notes_on_the_results": {"notes": ["Within 1.5 eV of the Fermi level the density of states, per eV and atom and averaged over about 0.1 eV, is highest (0.57) at the upper end of that range. Within 1.5 eV of the Fermi level it is lowest (0.21) at the lower end of that range.", "The remaining notes are on the crystal's structure and ground state.", "Another structure of this formula, one built by analogy with a form of Sc₃IrC₄, in space group Immm, lies 25 meV per atom below the crystal."]}, "run_times": {"this_property": ["Our DFT code, r²SCAN single point with density of states (8 atoms, 900 k-points, 5,776-point k-mesh for the density of states): 22 s on 16 vCPUs (AMD EPYC)."]}}